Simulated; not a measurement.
{"formula": "LaCr3(BO3)4", "space_group": "R32", "property": "refractive index and optical absorption", "method": {"name": "r²SCAN+U by independent particles, moved to HSE06's gap, without excitons, local fields, phonons or spin–orbit coupling", "program": "dft", "known_error": "We have no test on magnets, and in our tests on 54 other crystals with direct gaps over 1.2 eV, it missed the refractive index measured below the gap by 3% on average."}, "notes": ["In a magnet one shift for all transitions is crude, and those within an ion's own shell, which colour many such crystals, are missing. r²SCAN+U misplaces the f levels of La, so the transitions from or to them are unreliable.", "The onsets share the error of HSE06's gap. In our tests on 44 magnetic insulators of 3d metals, HSE06 missed the measured gap, mostly an edge of absorption, by 0.7 eV on average, and was usually too wide.", "The remaining notes are on the crystal's structure and ground state.", "In our tests on oxides, the gap in r²SCAN with a U missed measured ones by 0.5 eV on average, and was about as often too wide as too narrow.", "r²SCAN+U can choose the wrong magnetic order, or give one to a crystal that really has none."], "caution": "The crystal's structure or ground state is in some doubt; see the notes after the results.", "structure": {"cell": {"a": 9.561, "c": 7.587}, "sites": [["La", "3a", 0, 0, 0], ["Cr", "9d", 0.5567, 0, 0], ["B", "3b", 0, 0, 0.5], ["B", "9e", 0.4405, 0, 0.5], ["O", "9e", 0.586, 0, 0.5], ["O", "9e", 0.8552, 0, 0.5], ["O", "18f", 0.0308, 0.2197, 0.1887]], "relaxed_in": "r²SCAN+U (U = 1 eV on Cr)", "starting_structure": "a calculated one from the Alexandria database"}, "values": {"refractive_index_at_long_wavelengths": 1.9, "electronic_permittivity": 3.59, "refractive_index_at_589_nm": 1.93, "refractive_index_at_589_nm_by_polarisation": {"across c": 1.95, "along c": 1.87}, "birefringence_at_long_wavelengths": 0.079, "birefringence_at_589_nm": 0.085, "abbe_number": 41, "onset_of_direct_absorption_at_1_per_μm_eV": 4.92, "onset_above_band_gap_eV": 0.22, "onset_of_direct_absorption_at_10_per_μm_eV": 5.27, "direct_absorption_at_589_nm_per_μm": 0, "efficiency_of_an_ideal_solar_cell_0.5_μm_thick_by_direct_absorption_percent": 0.0}, "ground_state": {"method": "r²SCAN+U", "program": "dft", "energy_above_hull_meV_per_atom": 8, "magnetic_order": "ferromagnetic", "kind_of_order_is_decided_in_this_method": false}, "notes_on_the_results": {"notes": ["Every transition is moved up by 1.60 eV, which makes the least direct gap 4.71 eV, as in HSE06. That is also its band gap, to within 0.02 eV.", "The transition across r²SCAN+U's least direct gap, at Γ, is weak: its Kane energy 2|p|²/m is 0.11 eV, as a mean over polarisations (0.00 across c and 0.34 along c). The first transition at that point whose mean Kane energy is 1 eV or more lies 2.29 eV higher.", "Some polarisation reaches 1 per μm at 4.76 eV, and at 4.93 eV all of them do, a spread of 0.17 eV. By axis, it is first reached at 4.93 eV across c and 4.76 eV along c.", "Up to 12 eV, the mean ε₂, smoothed, has peaks of 1.4 at 5.7 eV and 4.3 at 7.7 eV.", "The remaining notes are on the crystal's structure and ground state.", "The magnetic order is undecided, since the lowest states are too close to rank with confidence.", "The gap depends on the order: in r²SCAN+U and on the same k-points, another state, with a net moment of 3.0 μB per formula unit, has a gap that is 0.26 eV wider."]}, "run_times": {"this_property": ["HSE06 single point with band energies (20 atoms, 3×3×3 k-mesh, bands at 6 k-points, spin-polarised): 33 s on 16 vCPUs (AMD EPYC).", "r²SCAN+U single point with independent-particle optics, 2 runs (20 atoms, 256 k-points, spin-polarised): 74 s (1 k-point for the optics, 56 empty bands) and 14 min (76 empty bands) on 16 vCPUs (AMD EPYC).", "Together these used 4.1 vCPU-hours."]}}